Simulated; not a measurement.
{"formula": "HfNiSn", "space_group": "F-43m", "property": "the elastic constants, and the bulk, shear and Young's moduli, in HSE06+D3", "method": {"name": "small strains in HSE06, starting from the crystal as relaxed in HSE06+D3", "program": "dft", "run_in": "HSE06+D3", "as_run": ["The DFT code strained the relaxed crystal in HSE06+D3. Its stresses are corrected for a coarse k-mesh by runs of r²SCAN+rVV10."], "in_general": "The crystal is relaxed in HSE06, with D3 dispersion if its ground state is in HSE06+D3 or has layers, chains or molecules, and strained slightly along each independent direction, in its magnetic order. Each cell's atoms are relaxed on a coarse k-mesh, and r²SCAN's change of stress on a fine one corrects for that, except in magnetic, correlated or nearly gapless insulators. The moduli are Hill's means at 0 K. The DFT code relaxes the crystal and each strained cell's atoms, and gives the stresses. Our own scripts combine them and fit the constants."}, "notes": ["The DFT code strained the relaxed crystal in HSE06+D3. Its stresses are corrected for a coarse k-mesh by runs of r²SCAN+rVV10."], "structure": {"cell": {"a": 5.993}, "sites": [["Hf", "4a", 0, 0, 0], ["Ni", "4c", 0.25, 0.25, 0.25], ["Sn", "4b", 0.5, 0.5, 0.5]], "relaxed_in": "HSE06+D3", "starting_structure": "a calculated one from the Materials Project"}, "values": {"bulk_modulus_in_HSE06+D3_in_GPa": 152, "shear_modulus_in_HSE06+D3_in_GPa": 97, "Young's_modulus_in_HSE06+D3_in_GPa": 239}, "notes_on_the_results": {"notes": ["Elastic constants in GPa (atoms relaxed under strains of about 1%): C₁₁ = 293, C₁₂ = 81.1, C₄₄ = 90.6.", "A polycrystal, by Hill's mean: bulk modulus 152 GPa, shear modulus 96.5 GPa, Young's modulus 239 GPa, Poisson's ratio 0.24.", "Held at the hybrid's lattice and not its own, and with its atoms relaxed, r²SCAN+rVV10 gives a bulk modulus of 163 GPa and a shear modulus of 95.7 GPa."]}, "run_times": {"this_calculation": ["r²SCAN+rVV10 relaxation in a fixed cell for the elastic constants, 3 runs (3 atoms, 1,024 k-points): from 6 s (1 step) to 45 s (5 steps) on 4 vCPUs (AMD EPYC), summing to 95 s.", "HSE06+D3 relaxation in a fixed cell for the elastic constants, 2 runs (3 atoms, 5×5×5 k-mesh, 1 step): 13 to 14 s each on 16 vCPUs (AMD EPYC).", "r²SCAN+rVV10 single point for the elastic constants, 4 runs (3 atoms): from 4 s (5×5×5 k-mesh) to 10 s (1,024 k-points) on 4 vCPUs (AMD EPYC), summing to 28 s.", "Together these used 15 vCPU-minutes."]}}